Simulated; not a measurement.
{"formula": "Ca2Zn3Al5", "space_group": "P-4m2", "property": "electric field gradients and quadrupole couplings", "method": {"name": "r²SCAN", "program": "dft", "known_error": "In our tests on 74 crystals, 83 quadrupole couplings of various elements lay typically 10% from the measured ones, and within 25% four times in five, though small ones can be far off."}, "notes": ["The gradients are for atoms at rest. Vzz is the tensor's principal value of largest size. A coupling is the size of eQVzz/h, for the isotope's tabulated quadrupole moment Q (Stone, IAEA, INDC(NDS)-0833, 2021). A site's number counts its element's sites in the structure's order."], "caution": "Some of these results are doubtful; see the notes after them.", "values": {"sites": {"Ca": {"Vzz_1e21_V_per_m2": 1.3, "asymmetry": 0.12, "isotope": "43Ca", "quadrupole_coupling_size_MHz": 1.29, "highest_NQR_line_MHz": 0.275}, "Zn1": {"Vzz_1e21_V_per_m2": -2.13, "asymmetry": 0.0, "isotope": "67Zn", "quadrupole_coupling_size_MHz": 6.28, "highest_NQR_line_MHz": 1.88}, "Zn2": {"Vzz_1e21_V_per_m2": -2.27, "asymmetry": 0.56, "isotope": "67Zn", "quadrupole_coupling_size_MHz": 6.69, "highest_NQR_line_MHz": 1.9}, "Al1": {"Vzz_1e21_V_per_m2": -1.62, "asymmetry": 0.0, "Vzz_axis": "along c", "isotope": "27Al", "quadrupole_coupling_size_MHz": 5.75, "highest_NQR_line_MHz": 1.72}, "Al2": {"Vzz_1e21_V_per_m2": -1.11, "asymmetry": 0.0, "Vzz_axis": "along c", "isotope": "27Al", "quadrupole_coupling_size_MHz": 3.93, "highest_NQR_line_MHz": 1.18}, "Al3": {"Vzz_1e21_V_per_m2": -1.13, "asymmetry": 0.0, "Vzz_axis": "along c", "isotope": "27Al", "quadrupole_coupling_size_MHz": 4.01, "highest_NQR_line_MHz": 1.2}, "Al4": {"Vzz_1e21_V_per_m2": -1.79, "asymmetry": 0.04, "Vzz_axis": "along c (towards a neighbouring Zn)", "isotope": "27Al", "quadrupole_coupling_size_MHz": 6.33, "highest_NQR_line_MHz": 1.9}}}, "structure": {"cell": {"a": 4.146, "c": 11.424}, "sites": [["Ca", "2g", 0, 0.5, 0.2363], ["Zn", "1a", 0, 0, 0], ["Zn", "2g", 0, 0.5, 0.8661], ["Al", "1b", 0.5, 0.5, 0], ["Al", "1c", 0.5, 0.5, 0.5], ["Al", "1d", 0, 0, 0.5], ["Al", "2g", 0, 0.5, 0.6473]], "relaxed_in": "r²SCAN", "starting_structure": "a calculated one from the Alexandria database"}, "ground_state": {"method": "r²SCAN", "program": "dft", "energy_above_hull_meV_per_atom": 46, "magnetic_order": "none"}, "notes_on_the_results": {"notes": ["By Löwdin's projections, Al1's p orbital along the axis of Vzz holds 1.10 electrons, and the two across it 1.03 each on average; Al3's p orbital along the axis of Vzz holds 0.81 electrons, and the two across it 0.68 each on average; Al4's p orbital along the axis of Vzz holds 0.98 electrons, and the two across it 0.80 each on average. These counts move charge from anions to cations, so they compare only between sites with like neighbours, and to about 0.03 electron. In our tests an imbalance of under 0.2 electron followed the gradient poorly.", "At Ca, Zn1 and Zn2, a coarser mesh of k-points may change the gradient by up to a quarter, or by 0.04 × 10²¹ V/m² where it is small.", "The remaining notes are on the crystal's structure and ground state.", "Another structure of this formula, one from Alexandria in space group Ibam, lies 27 meV per atom below the crystal."]}, "run_times": {"this_property": ["r²SCAN single point with electric field gradients (10 atoms, 1,960 k-points): 21 s on 16 vCPUs (Intel Xeon).", "r²SCAN single point with electric field gradients (10 atoms, 968 k-points): 22 s on 4 vCPUs (AMD EPYC).", "r²SCAN single point (10 atoms, 432 k-points): 28 s on 4 vCPUs (Intel Xeon).", "Together these used 8.9 vCPU-minutes."]}}